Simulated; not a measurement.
{"series": "dissociative adsorption, as the crystal changes (reaction: SiH₃Cl(g) → SiH₂Cl* + H*; face: (001)-2×1; cover of the other sites: H; site: the two atoms of one dimer)", "what_changes": "the crystal", "about": "These values are gathered from the members' own records, and the series may have further members that aren't given here. A pair of members is compared in the methods that have both. The methods disagree on it if two put it in opposite orders, each by more than any stated margin, and it's otherwise too close to tell if one is within that margin. Signs are counted likewise. A percentage is null where the mean size is within the margin. Agreement between methods doesn't show that they're right.", "quantities": [{"quantity": "the barrier from the lowest earlier minimum on the surface to the saddle, in eV", "methods_and_checks": ["Plane-wave PAW DFT on slabs in the DFT code, with no zero-point terms. A learned potential proposed the structures, r²SCAN+rVV10 converged them, and any other method is a single point on those. This sort of step missed our check against measurements. Against 3 measured activation energies of hydrides' and HCl's sticking on Si(001) and Ge(001), with zero-point terms added and the lowest of our mechanisms for each, r²SCAN+rVV10 was off by 0.33 eV on average (98% of their mean size), and too low in each. On the same structures the error was 0.26 eV (77%) in HSE06-D3(BJ), 0.21 eV (62%) in rev-vdW-DF2, 0.19 eV (57%) in RPBE. An apparent activation energy of sticking is only a rough measure of the saddle's energy from the gas. RPBE has no dispersion term, so can put a state that dispersion binds, as it does a large adsorbed molecule, far too high. The methods' agreement is therefore also counted without it. A value “on a cluster” is a hybrid's on the slab, corrected to the named method on a cluster that is cut from it, and so isn't independent of that hybrid's."], "members": [{"member": "Ge, at the two atoms of one dimer (bare Ge and bare Ge)", "r²SCAN+rVV10": 0.4, "HSE06-D3(BJ)": 0.45, "rev-vdW-DF2": 0.59, "RPBE": 0.52, "ωB97M-V on a cluster": 0.68}, {"member": "Si, at the two atoms of one dimer (bare Si and bare Si)", "r²SCAN+rVV10": 0.04, "CCSD(T) on a cluster": 0.13, "HSE06-D3(BJ)": 0.06, "rev-vdW-DF2": 0.1, "RPBE": 0.12, "ωB97M-V on a cluster": 0.13}], "agreement": {"margin": 0.03, "all methods but RPBE and ωB97M-V on a cluster and CCSD(T) on a cluster": {"on_each_member's_sign": {"agree": 2, "disagree": 0}, "on_each_pair's_order": {"agree": 1, "disagree": 0}}, "all methods": {"on_each_member's_sign": {"agree": 2, "disagree": 0}, "on_each_pair's_order": {"agree": 1, "disagree": 0}}, "HSE06-D3(BJ) against r²SCAN+rVV10": {"on_each_member's_sign": {"agree": 2, "disagree": 0}, "on_each_pair's_order": {"agree": 1, "disagree": 0}, "mean_difference": 0.035, "mean_absolute_difference_as_percent_of_the_mean_size": 15.9, "mean_absolute_difference_in_changes_between_members_as_percent_of_their_mean_size": 8.3}, "rev-vdW-DF2 against r²SCAN+rVV10": {"on_each_member's_sign": {"agree": 2, "disagree": 0}, "on_each_pair's_order": {"agree": 1, "disagree": 0}, "mean_difference": 0.125, "mean_absolute_difference_as_percent_of_the_mean_size": 56.8, "mean_absolute_difference_in_changes_between_members_as_percent_of_their_mean_size": 36.1}, "RPBE against r²SCAN+rVV10": {"on_each_member's_sign": {"agree": 2, "disagree": 0}, "on_each_pair's_order": {"agree": 1, "disagree": 0}, "mean_difference": 0.1, "mean_absolute_difference_as_percent_of_the_mean_size": 45.5, "mean_absolute_difference_in_changes_between_members_as_percent_of_their_mean_size": 11.1}, "ωB97M-V on a cluster against r²SCAN+rVV10": {"on_each_member's_sign": {"agree": 2, "disagree": 0}, "on_each_pair's_order": {"agree": 1, "disagree": 0}, "mean_difference": 0.185, "mean_absolute_difference_as_percent_of_the_mean_size": 84.1, "mean_absolute_difference_in_changes_between_members_as_percent_of_their_mean_size": 52.8}}}, {"quantity": "the largest rise on the whole way from the reactants to the products, any desorption included, in eV", "methods_and_checks": ["Plane-wave PAW DFT on slabs in the DFT code, with no zero-point terms. A learned potential proposed the structures, r²SCAN+rVV10 converged them, and any other method is a single point on those. This sort of step missed our check against measurements. Against 3 measured activation energies of hydrides' and HCl's sticking on Si(001) and Ge(001), with zero-point terms added and the lowest of our mechanisms for each, r²SCAN+rVV10 was off by 0.33 eV on average (98% of their mean size), and too low in each. On the same structures the error was 0.26 eV (77%) in HSE06-D3(BJ), 0.21 eV (62%) in rev-vdW-DF2, 0.19 eV (57%) in RPBE. An apparent activation energy of sticking is only a rough measure of the saddle's energy from the gas. RPBE has no dispersion term, so can put a state that dispersion binds, as it does a large adsorbed molecule, far too high. The methods' agreement is therefore also counted without it. A value “on a cluster” is a hybrid's on the slab, corrected to the named method on a cluster that is cut from it, and so isn't independent of that hybrid's."], "members": [{"member": "Ge, at the two atoms of one dimer (bare Ge and bare Ge)", "r²SCAN+rVV10": 0.4, "HSE06-D3(BJ)": 0.45, "rev-vdW-DF2": 0.59, "RPBE": 0.6, "ωB97M-V on a cluster": 0.68}, {"member": "Si, at the two atoms of one dimer (bare Si and bare Si)", "r²SCAN+rVV10": 0.04, "CCSD(T) on a cluster": 0.13, "HSE06-D3(BJ)": 0.06, "rev-vdW-DF2": 0.1, "RPBE": 0.12, "ωB97M-V on a cluster": 0.13}], "agreement": {"margin": 0.03, "all methods but RPBE and ωB97M-V on a cluster and CCSD(T) on a cluster": {"on_each_member's_sign": {"agree": 2, "disagree": 0}, "on_each_pair's_order": {"agree": 1, "disagree": 0}}, "all methods": {"on_each_member's_sign": {"agree": 2, "disagree": 0}, "on_each_pair's_order": {"agree": 1, "disagree": 0}}, "HSE06-D3(BJ) against r²SCAN+rVV10": {"on_each_member's_sign": {"agree": 2, "disagree": 0}, "on_each_pair's_order": {"agree": 1, "disagree": 0}, "mean_difference": 0.035, "mean_absolute_difference_as_percent_of_the_mean_size": 15.9, "mean_absolute_difference_in_changes_between_members_as_percent_of_their_mean_size": 8.3}, "rev-vdW-DF2 against r²SCAN+rVV10": {"on_each_member's_sign": {"agree": 2, "disagree": 0}, "on_each_pair's_order": {"agree": 1, "disagree": 0}, "mean_difference": 0.125, "mean_absolute_difference_as_percent_of_the_mean_size": 56.8, "mean_absolute_difference_in_changes_between_members_as_percent_of_their_mean_size": 36.1}, "RPBE against r²SCAN+rVV10": {"on_each_member's_sign": {"agree": 2, "disagree": 0}, "on_each_pair's_order": {"agree": 1, "disagree": 0}, "mean_difference": 0.14, "mean_absolute_difference_as_percent_of_the_mean_size": 63.6, "mean_absolute_difference_in_changes_between_members_as_percent_of_their_mean_size": 33.3}, "ωB97M-V on a cluster against r²SCAN+rVV10": {"on_each_member's_sign": {"agree": 2, "disagree": 0}, "on_each_pair's_order": {"agree": 1, "disagree": 0}, "mean_difference": 0.185, "mean_absolute_difference_as_percent_of_the_mean_size": 84.1, "mean_absolute_difference_in_changes_between_members_as_percent_of_their_mean_size": 52.8}}}, {"quantity": "the saddle's energy from the gas, in eV", "methods_and_checks": ["Plane-wave PAW DFT on slabs in the DFT code, with no zero-point terms. A learned potential proposed the structures, r²SCAN+rVV10 converged them, and any other method is a single point on those. This sort of step missed our check against measurements. Against 3 measured activation energies of hydrides' and HCl's sticking on Si(001) and Ge(001), with zero-point terms added and the lowest of our mechanisms for each, r²SCAN+rVV10 was off by 0.33 eV on average (98% of their mean size), and too low in each. On the same structures the error was 0.26 eV (77%) in HSE06-D3(BJ), 0.21 eV (62%) in rev-vdW-DF2, 0.19 eV (57%) in RPBE. An apparent activation energy of sticking is only a rough measure of the saddle's energy from the gas. RPBE has no dispersion term, so can put a state that dispersion binds, as it does a large adsorbed molecule, far too high. The methods' agreement is therefore also counted without it. A value “on a cluster” is a hybrid's on the slab, corrected to the named method on a cluster that is cut from it, and so isn't independent of that hybrid's."], "members": [{"member": "Ge, at the two atoms of one dimer (bare Ge and bare Ge)", "r²SCAN+rVV10": 0.0, "HSE06-D3(BJ)": -0.05, "rev-vdW-DF2": 0.22, "RPBE": 0.6, "ωB97M-V on a cluster": 0.16}, {"member": "Si, at the two atoms of one dimer (bare Si and bare Si)", "r²SCAN+rVV10": -0.38, "CCSD(T) on a cluster": -0.21, "HSE06-D3(BJ)": -0.51, "rev-vdW-DF2": -0.28, "RPBE": 0.12, "ωB97M-V on a cluster": -0.33}], "agreement": {"margin": 0.03, "all methods but RPBE and ωB97M-V on a cluster and CCSD(T) on a cluster": {"on_each_member's_sign": {"agree": 1, "disagree": 1}, "on_each_pair's_order": {"agree": 1, "disagree": 0}}, "all methods": {"on_each_member's_sign": {"agree": 0, "disagree": 2}, "on_each_pair's_order": {"agree": 1, "disagree": 0}}, "HSE06-D3(BJ) against r²SCAN+rVV10": {"on_each_member's_sign": {"agree": 1, "disagree": 0, "too_close_to_tell": 1}, "on_each_pair's_order": {"agree": 1, "disagree": 0}, "mean_difference": -0.09, "mean_absolute_difference_as_percent_of_the_mean_size": 47.4, "mean_absolute_difference_in_changes_between_members_as_percent_of_their_mean_size": 21.1}, "rev-vdW-DF2 against r²SCAN+rVV10": {"on_each_member's_sign": {"agree": 1, "disagree": 0, "too_close_to_tell": 1}, "on_each_pair's_order": {"agree": 1, "disagree": 0}, "mean_difference": 0.16, "mean_absolute_difference_as_percent_of_the_mean_size": 84.2, "mean_absolute_difference_in_changes_between_members_as_percent_of_their_mean_size": 31.6}, "RPBE against r²SCAN+rVV10": {"on_each_member's_sign": {"agree": 0, "disagree": 1, "too_close_to_tell": 1}, "on_each_pair's_order": {"agree": 1, "disagree": 0}, "mean_difference": 0.55, "mean_absolute_difference_as_percent_of_the_mean_size": 289.5, "mean_absolute_difference_in_changes_between_members_as_percent_of_their_mean_size": 26.3}, "ωB97M-V on a cluster against r²SCAN+rVV10": {"on_each_member's_sign": {"agree": 1, "disagree": 0, "too_close_to_tell": 1}, "on_each_pair's_order": {"agree": 1, "disagree": 0}, "mean_difference": 0.105, "mean_absolute_difference_as_percent_of_the_mean_size": 55.3, "mean_absolute_difference_in_changes_between_members_as_percent_of_their_mean_size": 28.9}}}, {"quantity": "the adsorption energy, in eV", "methods_and_checks": ["Plane-wave PAW DFT on slabs in the DFT code, with no zero-point terms. A learned potential proposed the structures, r²SCAN+rVV10 converged them, and any other method is a single point on those. This sort of step missed our check against measurements. Against 3 measured activation energies of hydrides' and HCl's sticking on Si(001) and Ge(001), with zero-point terms added and the lowest of our mechanisms for each, r²SCAN+rVV10 was off by 0.33 eV on average (98% of their mean size), and too low in each. On the same structures the error was 0.26 eV (77%) in HSE06-D3(BJ), 0.21 eV (62%) in rev-vdW-DF2, 0.19 eV (57%) in RPBE. An apparent activation energy of sticking is only a rough measure of the saddle's energy from the gas. RPBE has no dispersion term, so can put a state that dispersion binds, as it does a large adsorbed molecule, far too high. The methods' agreement is therefore also counted without it. A value “on a cluster” is a hybrid's on the slab, corrected to the named method on a cluster that is cut from it, and so isn't independent of that hybrid's."], "members": [{"member": "Ge, at the two atoms of one dimer (bare Ge and bare Ge)", "r²SCAN+rVV10": -0.4, "HSE06-D3(BJ)": -0.5, "rev-vdW-DF2": -0.37, "RPBE": 0.08, "ωB97M-V on a cluster": -0.52}, {"member": "Si, at the two atoms of one dimer (bare Si and bare Si)", "r²SCAN+rVV10": -0.42, "CCSD(T) on a cluster": -0.34, "HSE06-D3(BJ)": -0.56, "rev-vdW-DF2": -0.39, "RPBE": 0.01, "ωB97M-V on a cluster": -0.46}], "agreement": {"margin": 0.03, "all methods but RPBE and ωB97M-V on a cluster and CCSD(T) on a cluster": {"on_each_member's_sign": {"agree": 2, "disagree": 0}, "on_each_pair's_order": {"agree": 0, "disagree": 0, "too_close_to_tell": 1}}, "all methods": {"on_each_member's_sign": {"agree": 0, "disagree": 1, "too_close_to_tell": 1}, "on_each_pair's_order": {"agree": 0, "disagree": 1}}, "HSE06-D3(BJ) against r²SCAN+rVV10": {"on_each_member's_sign": {"agree": 2, "disagree": 0}, "on_each_pair's_order": {"agree": 0, "disagree": 0, "too_close_to_tell": 1}, "mean_difference": -0.12, "mean_absolute_difference_as_percent_of_the_mean_size": 29.3, "mean_absolute_difference_in_changes_between_members_as_percent_of_their_mean_size": null}, "rev-vdW-DF2 against r²SCAN+rVV10": {"on_each_member's_sign": {"agree": 2, "disagree": 0}, "on_each_pair's_order": {"agree": 0, "disagree": 0, "too_close_to_tell": 1}, "mean_difference": 0.03, "mean_absolute_difference_as_percent_of_the_mean_size": 7.3, "mean_absolute_difference_in_changes_between_members_as_percent_of_their_mean_size": null}, "RPBE against r²SCAN+rVV10": {"on_each_member's_sign": {"agree": 0, "disagree": 1, "too_close_to_tell": 1}, "on_each_pair's_order": {"agree": 0, "disagree": 0, "too_close_to_tell": 1}, "mean_difference": 0.455, "mean_absolute_difference_as_percent_of_the_mean_size": 111.0, "mean_absolute_difference_in_changes_between_members_as_percent_of_their_mean_size": null}, "ωB97M-V on a cluster against r²SCAN+rVV10": {"on_each_member's_sign": {"agree": 2, "disagree": 0}, "on_each_pair's_order": {"agree": 0, "disagree": 0, "too_close_to_tell": 1}, "mean_difference": -0.08, "mean_absolute_difference_as_percent_of_the_mean_size": 19.5, "mean_absolute_difference_in_changes_between_members_as_percent_of_their_mean_size": null}}}, {"quantity": "the reaction energy, in eV", "methods_and_checks": ["Plane-wave PAW DFT on slabs in the DFT code, with no zero-point terms. A learned potential proposed the structures, r²SCAN+rVV10 converged them, and any other method is a single point on those. This sort of step missed our check against measurements. Against 3 measured activation energies of hydrides' and HCl's sticking on Si(001) and Ge(001), with zero-point terms added and the lowest of our mechanisms for each, r²SCAN+rVV10 was off by 0.33 eV on average (98% of their mean size), and too low in each. On the same structures the error was 0.26 eV (77%) in HSE06-D3(BJ), 0.21 eV (62%) in rev-vdW-DF2, 0.19 eV (57%) in RPBE. An apparent activation energy of sticking is only a rough measure of the saddle's energy from the gas. RPBE has no dispersion term, so can put a state that dispersion binds, as it does a large adsorbed molecule, far too high. The methods' agreement is therefore also counted without it. A value “on a cluster” is a hybrid's on the slab, corrected to the named method on a cluster that is cut from it, and so isn't independent of that hybrid's."], "members": [{"member": "Ge, at the two atoms of one dimer (bare Ge and bare Ge)", "r²SCAN+rVV10": -1.76, "HSE06-D3(BJ)": -1.87, "rev-vdW-DF2": -1.36, "RPBE": -0.95, "ωB97M-V on a cluster": -1.84}, {"member": "Si, at the two atoms of one dimer (bare Si and bare Si)", "r²SCAN+rVV10": -2.44, "CCSD(T) on a cluster": -2.43, "HSE06-D3(BJ)": -2.55, "rev-vdW-DF2": -2.23, "RPBE": -1.78, "ωB97M-V on a cluster": -2.48}], "agreement": {"margin": 0.03, "all methods but RPBE and ωB97M-V on a cluster and CCSD(T) on a cluster": {"on_each_member's_sign": {"agree": 2, "disagree": 0}, "on_each_pair's_order": {"agree": 1, "disagree": 0}}, "all methods": {"on_each_member's_sign": {"agree": 2, "disagree": 0}, "on_each_pair's_order": {"agree": 1, "disagree": 0}}, "HSE06-D3(BJ) against r²SCAN+rVV10": {"on_each_member's_sign": {"agree": 2, "disagree": 0}, "on_each_pair's_order": {"agree": 1, "disagree": 0}, "mean_difference": -0.11, "mean_absolute_difference_as_percent_of_the_mean_size": 5.2, "mean_absolute_difference_in_changes_between_members_as_percent_of_their_mean_size": 0.0}, "rev-vdW-DF2 against r²SCAN+rVV10": {"on_each_member's_sign": {"agree": 2, "disagree": 0}, "on_each_pair's_order": {"agree": 1, "disagree": 0}, "mean_difference": 0.305, "mean_absolute_difference_as_percent_of_the_mean_size": 14.5, "mean_absolute_difference_in_changes_between_members_as_percent_of_their_mean_size": 27.9}, "RPBE against r²SCAN+rVV10": {"on_each_member's_sign": {"agree": 2, "disagree": 0}, "on_each_pair's_order": {"agree": 1, "disagree": 0}, "mean_difference": 0.735, "mean_absolute_difference_as_percent_of_the_mean_size": 35.0, "mean_absolute_difference_in_changes_between_members_as_percent_of_their_mean_size": 22.1}, "ωB97M-V on a cluster against r²SCAN+rVV10": {"on_each_member's_sign": {"agree": 2, "disagree": 0}, "on_each_pair's_order": {"agree": 1, "disagree": 0}, "mean_difference": -0.06, "mean_absolute_difference_as_percent_of_the_mean_size": 2.9, "mean_absolute_difference_in_changes_between_members_as_percent_of_their_mean_size": 5.9}}}]}